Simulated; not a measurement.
{"formula": "La4PdSe3", "space_group": "P2/c", "property": "relaxed structure and formation energy", "method": {"name": "r²SCAN+rVV10", "program": "dft"}, "notes": ["A learned potential took the relaxation's first steps, and DFT finished it. No distortion of lower symmetry was looked for, except any that an order of spins or orbitals brings, so the crystal may be unstable against one.", "The hull is built from a list of measured and predicted phases of these elements, in the same method. Most of those were relaxed by a learned potential and then loosely by DFT, which in a few left the potential's cell as it was.", "In our tests the cohesive energies of 22 transition metals missed by 0.4 eV per atom on average, and a compound carries its elements' errors in proportion.", "The states at the Fermi level are averaged over about 0.1 eV.", "A label such as La1 counts that element's sites, in the structure's order.", "Our list of phases has no other structure of this formula, so none was compared."], "structure": {"cell": {"a": 7.524, "b": 8.616, "c": 7.369, "beta": 109.08}, "sites": [["La", "4g", 0.2436, 0.1223, 0.0044], ["La", "4g", 0.2478, 0.3724, 0.4991], ["Pd", "2e", 0, 0.1245, 0.25], ["Se", "2e", 0, 0.6244, 0.25], ["Se", "2f", 0.5, 0.3783, 0.25], ["Se", "2f", 0.5, 0.873, 0.25]], "relaxed_in": "r²SCAN+rVV10", "before_relaxation": {"source": "a calculated one from the Alexandria database", "space_group": "P2/c", "cell": {"a": 7.542, "b": 8.648, "c": 7.409, "beta": 109.12}, "sites": [["La", "4g", 0.2453, 0.1234, 0.0036], ["La", "4g", 0.249, 0.3739, 0.5005], ["Pd", "2e", 0, 0.1246, 0.25], ["Se", "2e", 0, 0.6247, 0.25], ["Se", "2f", 0.5, 0.3772, 0.25], ["Se", "2f", 0.5, 0.8734, 0.25]]}}, "values": {"formation_energy_eV_per_atom": -1.866, "energy_above_hull_meV_per_atom": 45, "cohesive_energy_eV_per_atom": 5.55, "band_gap_eV": 0.0, "states_at_fermi_level_per_eV_per_atom": 0.52, "unenhanced_sommerfeld_coefficient_mJ_per_K2_per_mol_of_atoms": 1.23, "density_g_per_cm3": 6.61, "volume_Å3_per_atom": 28.22, "magnetic_order": "none", "dimensions_of_bonding": 3, "is_polar": false, "nearest_neighbours_Å": {"La–Pd": 2.97, "La–Se": 3.02}, "neighbours": {"La1": "2 Pd at 2.97 and 3.02 Å and 4 Se (1 at 3.05, 1 at 3.06 and 2 at 3.10 Å)", "La2": "5 Se at 3.02 to 3.06 Å and 1 Pd at 3.03 Å", "Pd": "6 La (2 at 2.97, 2 at 3.02 and 2 at 3.03 Å) [octahedron]", "Se1": "6 La (2 at 3.02, 2 at 3.05 and 2 at 3.06 Å)", "Se2": "6 La (2 at 3.04, 2 at 3.06 and 2 at 3.10 Å)", "Se3": "6 La (2 at 3.03, 2 at 3.05 and 2 at 3.10 Å)"}, "lowest_mixture_of_other_formulas": [{"formula": "LaSe", "space_group": "Fm-3m", "share_of_atoms": 0.75, "formation_energy_eV_per_atom": -2.274, "structure_is_from": "the Materials Project"}, {"formula": "LaPd", "space_group": "Cmcm", "share_of_atoms": 0.25, "formation_energy_eV_per_atom": -0.822, "structure_is_from": "the Materials Project"}], "energy_above_that_mixture_meV_per_atom": 45}, "notes_on_the_results": {"notes": ["Through its 4 Se, La1 shares edges with 5 La, and corners with 10 La (La–Se–La 87 to 179°). Through its 5 Se, La2 shares edges with 8 La, and corners with 9 La (La–Se–La 87 to 179°). That count leaves out Pd.", "The formation energy is relative to double hcp La, fcc Pd (ferromagnetic in r²SCAN+rVV10, unlike the real metal; the moments lower that metal by about 10 meV per Pd atom) and trigonal Se.", "No lower state came from starting with parallel or opposed spins."], "on_the_method": {"known_error": "On compounds with a large volume per atom in our tests, it missed measured formation enthalpies by 0.06 eV per atom and volumes by 1.7% on average. Its competing phases and elements may have used any of our builds. Put on one zero, their energies agreed within 0.13 meV per atom in nine of ten, but about one magnetic run in fifty ended in another state."}}, "run_times": {"relaxation_and_ground_state": ["The learned potential PET-MAD, first guess at the structure, which DFT may not use (16 atoms): 10 s on 4 vCPUs (AMD EPYC).", "r²SCAN+rVV10 single point, 13 runs (16 atoms): from 13 s (3×3×3 k-mesh, spin-polarised) to 1.7 min (72 k-points, spin-polarised, light settings) on 16 vCPUs, summing to 6.8 min.", "r²SCAN+rVV10 relaxation (16 atoms, 90 k-points, 5 steps): 22 s on 16 vCPUs (AMD EPYC).", "r²SCAN+rVV10 single point with band energies (16 atoms, 120 k-points, bands at 174 k-points): 56 s on 16 vCPUs (Intel Xeon).", "Together these used 2.2 vCPU-hours."]}}